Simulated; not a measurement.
{"formula": "NaCaAsO4", "space_group": "Pnma", "property": "lattice thermal conductivity", "of": {"temperature_K": 600}, "method": {"name": "the phonons' Boltzmann equation with three-phonon, four-phonon and isotope scattering, and wave-like tunnelling between branches, on forces from r²SCAN", "program": "The DFT code, phono3py 4.13 and FourPhonon 1.3, with our own scripts for the force constants", "known_error": "In our test of r²SCAN near 300 K on 7 crystals with such strongly damped phonons, it was typically a factor of 1.4 from the measured value, and mostly too low."}, "notes": ["The conductivity is a mean over directions, for the perfect lattice as it is at 0 K, whether or not that survives to this temperature.", "The force constants were fitted to the forces in 50 randomly displaced supercells, with Born charges found by perturbation theory with r²SCAN.", "The strongest bonds set the cubic forces' share, which says little of a loosely held atom.", "The carriers' medians are weighted by the heat that each mode carries, and that of the free path needn't be the product of the other two. These medians follow whichever modes still carry the heat, so more scattering can raise them.", "Branches are counted from the lowest at each wavevector.", "The phonons' mesh has 189 wavevectors, and a listed mode's share of the heat is that of all its equivalent wavevectors together. The modes nearest Γ also stand for the longer waves that the mesh misses, so their shares, and those of the lowest frequencies, depend on the mesh.", "Tunnelling between branches is in the conductivity, and is left out of the shares of the heat and of the medians.", "An element's sites are numbered in the order in which the structure lists them.", "Wavevectors q are in the reciprocal axes of the conventional cell.", "The remaining notes are on the crystal's structure and ground state.", "The gap in r²SCAN is typically 20 to 30% too narrow, by our tests."], "caution": "Some of these results are doubtful; see the notes after them.", "structure": {"cell": {"a": 11.475, "b": 6.64, "c": 5.22}, "sites": [["Na", "4a", 0, 0, 0], ["Ca", "4c", 0.2198, 0.25, 0.4934], ["As", "4c", 0.4028, 0.25, 0.9307], ["O", "4c", 0.0399, 0.25, 0.6868], ["O", "4c", 0.397, 0.25, 0.2522], ["O", "8d", 0.1673, 0.5503, 0.2943]], "relaxed_in": "r²SCAN", "starting_structure": "a measured one from the Crystallography Open Database"}, "values": {"conductivity_W_per_m_K": 2.0, "conductivity_by_axis_W_per_m_K": {"a": 1.8, "b": 2.2, "c": 2.0}, "isotopically_pure_conductivity_W_per_m_K": 2.0, "conductivity_in_100_nm_grains_W_per_m_K": 1.8, "conductivity_by_axis_within_one_100_nm_grain_W_per_m_K": {"a": 1.6, "b": 1.9, "c": 1.8}, "frequency_below_which_heat_is_carried_in_100_nm_grains_cm-1": {"50%": 70, "90%": 162}, "percent_of_heat_by_the_lowest_three_branches_in_100_nm_grains": 62, "lattice_thermal_diffusivity_mm2_per_s": 0.75, "isochoric_heat_capacity_MJ_per_m3_K": 2.68, "heat_carriers": {"median_free_path_nm": 10, "median_speed_km_per_s": 2.9, "median_lifetime_ps": 3.2, "percent_of_heat_capacity_that_carries_half_the_heat": 0.79}, "frequency_below_which_heat_is_carried_cm-1": {"50%": 59, "90%": 142}, "percent_of_heat_by_frequency_cm-1": {"0 to 50": 38, "50 to 100": 42, "100 to 150": 11, "150 to 200": 2, "200 to 250": 2, "250 to 300": 1, "over 300": 4}, "percent_of_heat_by_branch": {"1": 31, "2": 21, "3": 16, "4": 6, "5": 5, "6": 2, "7 to 84": 19}, "modes_that_carry_the_most_heat": [{"branch": 1, "at": "q = (0, 1/7, 1/9)", "equivalent_wavevectors": 4, "frequency_cm-1": 33, "speed_km_per_s": 3.2, "lifetime_ps": 24, "percent_of_heat": 5.0}, {"branch": 3, "at": "q = (0, 1/7, 0)", "equivalent_wavevectors": 2, "frequency_cm-1": 41, "speed_km_per_s": 5.4, "lifetime_ps": 13, "percent_of_heat": 4.3}, {"branch": 1, "at": "q = (1/3, 0, 1/9)", "equivalent_wavevectors": 4, "frequency_cm-1": 37, "speed_km_per_s": 3.0, "lifetime_ps": 15, "percent_of_heat": 3.6}, {"branch": 3, "at": "q = (0, 0, 1/9)", "equivalent_wavevectors": 2, "frequency_cm-1": 42, "speed_km_per_s": 5.8, "lifetime_ps": 7.4, "percent_of_heat": 2.8}, {"branch": 1, "at": "q = (1/3, 1/7, 0)", "equivalent_wavevectors": 4, "frequency_cm-1": 36, "speed_km_per_s": 2.9, "lifetime_ps": 12, "percent_of_heat": 2.8}, {"branch": 2, "at": "q = (1/3, 1/7, 1/9)", "equivalent_wavevectors": 8, "frequency_cm-1": 46, "speed_km_per_s": 3.1, "lifetime_ps": 6.3, "percent_of_heat": 2.6}, {"branch": 1, "at": "q = (0, 1/7, 0)", "equivalent_wavevectors": 2, "frequency_cm-1": 23, "speed_km_per_s": 3.2, "lifetime_ps": 22, "percent_of_heat": 2.6}, {"branch": 1, "at": "q = (1/3, 1/7, 1/9)", "equivalent_wavevectors": 8, "frequency_cm-1": 42, "speed_km_per_s": 3.0, "lifetime_ps": 5.6, "percent_of_heat": 2.2}], "heat_capacity_weighted_anharmonic_linewidth_percent_of_frequency": 5.9, "cubic_forces_at_classical_thermal_displacements_percent_of_harmonic": 23, "four_phonon_percent_of_heat_carrying_phonons_scattering": 14, "tunnelling_percent_of_conductivity": 26}, "ground_state": {"method": "r²SCAN", "program": "dft", "energy_above_hull_meV_per_atom": 0, "magnetic_order": "none"}, "notes_on_the_results": {"notes": ["The conductivity would be 15% higher without four-phonon scattering, and unchanged in the relaxation-time approximation.", "Our own correction for the longest sound waves, which phono3py's mesh samples poorly, gives 11% of the conductivity.", "The grains' walls are taken to scatter every phonon. The conductivity in grains includes 0.52 W/(m K) of tunnelling, which was calculated again with the walls' scattering added to the modes' widths. The values by axis within one grain include tunnelling.", "Tunnelling isn't calculated again for the mean values without four-phonon scattering and with one isotope of each element, but is held at 0.52 W/(m K).", "By the fitted force constants, the lowest optical mode at Γ is 78 cm⁻¹, moving the atoms mostly along b, with 36% of its kinetic energy on As, 30% on Na and 28% on O (12% on O1); and the lowest mode of the waves that double the cell, at q = (1/2, 0, 0), is 46 cm⁻¹, moving the atoms mostly along b, with 37% of its kinetic energy on As, 31% on O (16% on O3), 19% on Ca and 13% on Na. A mode can be low because its atoms are heavy, so these shares needn't show which atom is held most loosely.", "At 600 K its phonons are strongly damped. Heat then also shifts their frequencies, which is left out, and can change the value by a third or more.", "A separate calculation of its harmonic spectrum, by frozen waves, found no imaginary mode at its own wavevectors.", "The remaining notes are on the crystal's structure and ground state.", "Learned potentials relaxed some other structures of this formula and put them higher, and DFT didn't calculate them, so one may still be lower."]}, "run_times": {"this_property": ["Drawing of randomly displaced supercells: 3 s on 4 vCPUs (AMD EPYC).", "r²SCAN single point, 50 runs: from 7 s (84 atoms, 3 k-points) to 32 s (140 atoms, 6 k-points) on 16 vCPUs (AMD EPYC), summing to 12 min.", "r²SCAN single point, 4 runs (84 atoms, 2 k-points): 15 to 28 s each on 4 vCPUs (AMD EPYC), summing to 86 s.", "r²SCAN DFPT permittivity and Born charges with their ground state (28 atoms, 24 k-points, further k-points of its own for the field's response): 22 s on 16 vCPUs (AMD EPYC).", "phono3py and FourPhonon, phonon Boltzmann transport with three-phonon scattering and randomly sampled four-phonon processes, after a fit of force constants to given forces (28 atoms, 189 three-phonon q-points): 4.2 min on 16 vCPUs (AMD EPYC).", "Together these used 4.5 vCPU-hours."]}}